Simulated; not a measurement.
{"formula": "NiMnAsO6", "space_group": "P-31c", "property": "orbital make-up of the electronic states", "method": {"name": "r²SCAN+U (U = 2.4 eV on Ni and 1.7 eV on Mn), with Löwdin's projections of the states", "program": "our DFT code", "known_error": "In our tests on eleven compounds of Cr to Ni, VASP's U, which acts on other orbitals than our DFT code's, gave the d states 1 to 9 points more of the valence edge, in one made the lowest empty state another band's, and moved the d states' centre up by up to 0.4 eV and the anion's p down by up to 0.6 in the five where those were compared, while another choice of orbitals often changes a share by 10 to 60% of itself."}, "notes": ["Our DFT code projects the states on free atoms' orbitals, made orthogonal by Löwdin's method, and our own script averages over energy, so counts and shares are approximate.", "A shell's centre is the mean energy of the middle 80% of its filled states, over all its element's atoms, and its marks are the means around their 10% and 90% points. Its count includes its share of the bonds, so a formally empty shell has one too.", "What a shell has below the lowest energy that is counted, as in the 2s bands of N, O and F, is left out, so its count can be short.", "Energies are from the Fermi level, and states are counted down to −12 eV, or −17 for As 4s. A shell may have gaps between its marks, so its centre is a mean and needn't be a level. Weight in a distant band can pull a mark far out, and the centre too.", "The U lowers the filled states of the shell that it acts on and raises the empty ones, so these figures depend on its size.", "Densities of states are of both spins, and are converged to about 5%, except beside narrow peaks and in dips. Those at the Fermi level are averaged over about 0.1 eV, so beside a steep edge they take in its tail.", "The rest of the states lies in shells that aren't named, such as most elements' outer s, or in no orbital, as between the atoms. Most metals' empty p shells aren't projected on, so their neighbours' counts and shares take in part of that weight.", "The remaining notes are on the crystal's structure and ground state.", "r²SCAN+U can choose the wrong magnetic order, or give one to a crystal that really has none."], "caution": "The crystal's structure or ground state is in some doubt; see the notes after the results.", "values": {"filled_shells": {"Ni 3d": {"electrons_per_atom": 8.1, "centre_eV": -2.84, "lower_mark_eV": -5.4, "upper_mark_eV": -1.1}, "Mn 3d": {"electrons_per_atom": 4.8, "centre_eV": -4.16, "lower_mark_eV": -6.5, "upper_mark_eV": -1.6}, "As 4s": {"electrons_per_atom": 0.6, "centre_eV": -9.63, "lower_mark_eV": -10.0, "upper_mark_eV": -6.7}, "As 4p": {"electrons_per_atom": 1.1, "centre_eV": -5.91, "lower_mark_eV": -6.9, "upper_mark_eV": -3.2}, "O 2p": {"electrons_per_atom": 4.9, "centre_eV": -3.27, "lower_mark_eV": -6.6, "upper_mark_eV": -0.8}}, "states_at_the_fermi_level_per_eV_per_atom": 0.38, "mean_states_per_eV_per_atom_in_ranges_from_the_fermi_level": {"−1.5 to 0 eV": 0.61, "−0.3 to 0 eV": 0.3, "0 to 0.3 eV": 0.36, "0 to 1.5 eV": 0.074}, "shares_at_the_fermi_level_percent": {"O 2p": 85, "Ni 3d": 9, "Mn 3d": 5, "the rest": 1}, "states_at_the_fermi_level_per_eV_per_atom_of_its_element": {"Ni 3d": 0.31, "Mn 3d": 0.16, "As 4s": 0.001, "As 4p": 0.005, "O 2p": 0.48}}, "structure": {"cell": {"a": 4.833, "c": 8.554}, "sites": [["Ni", "2b", 0, 0, 0], ["Mn", "2c", "1/3", "2/3", 0.25], ["As", "2d", "2/3", "1/3", 0.25], ["O", "12i", 0.0089, 0.3595, 0.6334]], "relaxed_in": "r²SCAN+U (U = 2.4 eV on Ni and 1.7 eV on Mn)", "starting_structure": "a calculated one from the Alexandria database"}, "ground_state": {"method": "r²SCAN+U", "program": "our DFT code", "energy_above_hull_meV_per_atom": 84, "magnetic_order": "ferrimagnetic"}, "notes_on_the_results": {"notes": ["Within 1.5 eV of the Fermi level the density of states, per eV and atom and averaged over about 0.1 eV, is highest (0.93) at the lower end of that range. Within 1.5 eV of the Fermi level it is lowest (0.000) at +1.30 eV.", "The remaining notes are on the crystal's structure and ground state.", "The Mn ions lie on a symmetry axis and, by a rough count from the net moment, may have their d level partly filled. Uniform strains that split it led to no clearly lower state, but no run started from a Jahn–Teller distortion that alternates from ion to ion. So r²SCAN+U could have missed a gap that needs such a distortion, or an order of the orbitals or charges.", "The electrons with a U may settle in several states, and this is the lowest that a search found in this cell.", "The crystal comes out as a metal with its U, which suits insulators: a U favours moments, and an order of charges or orbitals that would open a gap can be missed."]}, "run_times": {"this_property": ["Our DFT code, r²SCAN+U single point with density of states (18 atoms, 324 k-points, 2,048-point k-mesh for the density of states, spin-polarised): 38 s on 16 vCPUs (AMD EPYC)."]}}